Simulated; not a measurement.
{"formula": "CoNiRh4Ga2", "space_group": "P4/mmm", "property": "Bader charges", "method": {"name": "r²SCAN, with Bader's analysis of the density", "program": "our DFT code", "known_error": "In our tests on over 100 crystals, our DFT code's and VASP's mean charges of an element differed by 0.01 e in the median, and by about 0.3 e at most, in perchlorates, where our DFT code's match a calculation with all the electrons."}, "notes": ["A Bader charge is not an oxidation state: in a salt it's usually smaller, and in an alloy it also counts how the atoms share the space.", "Our own script averages the atoms' charges, and gives any maximum of the density on a bond between two like atoms of a non-metal or metalloid to those atoms.", "Electrons between the atoms, as in an electride, count as an atom's unless the density has a maximum there.", "The remaining notes are on the crystal's structure and ground state.", "r²SCAN puts the magnetic metals Cr, Fe and Co too low in energy beside many of their compounds, so one that has been made can seem unstable, most of all where that element is among its competing phases.", "r²SCAN can give a metal moments that are too large, or that the real one lacks, and can choose the wrong order."], "values": {"mean_charges_e": {"Co": 0.45, "Ni": 0.31, "Rh": -0.5, "Ga": 0.63}, "mean_basin_volumes_Å3": {"Co": 10.3, "Ni": 10.2, "Rh": 15.7, "Ga": 10.7}}, "structure": {"cell": {"a": 4.199, "c": 5.928}, "sites": [["Co", "1a", 0, 0, 0], ["Ni", "1d", 0.5, 0.5, 0.5], ["Rh", "4i", 0, 0.5, 0.2528], ["Ga", "1b", 0, 0, 0.5], ["Ga", "1c", 0.5, 0.5, 0]], "relaxed_in": "r²SCAN", "starting_structure": "a calculated one from the Open Quantum Materials Database"}, "ground_state": {"method": "r²SCAN", "program": "our DFT code", "energy_above_hull_meV_per_atom": 12, "magnetic_order": "ferromagnetic"}, "run_times": {"this_property": ["Our DFT code, r²SCAN single point with Bader charges (8 atoms, 810 k-points, spin-polarised): 75 s on 4 vCPUs (AMD EPYC)."]}}